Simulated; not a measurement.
{"formula": "LaCo2Zn5", "space_group": "Immm", "property": "Bader charges", "method": {"name": "r²SCAN, with Bader's analysis of the density", "program": "our DFT code", "known_error": "In our tests on over 100 crystals, our DFT code's and VASP's mean charges of an element differed by 0.01 e in the median, and by about 0.3 e at most, in perchlorates, where our DFT code's match a calculation with all the electrons."}, "notes": ["Sites are numbered by element in the order of the structure's list, and are given only where an element's atoms differ by 0.05 e or more.", "A Bader charge is not an oxidation state: in a salt it's usually smaller, and in an alloy it also counts how the atoms share the space.", "Our own script averages the atoms' charges, and gives any maximum of the density on a bond between two like atoms of a non-metal or metalloid to those atoms.", "Electrons between the atoms, as in an electride, count as an atom's unless the density has a maximum there.", "The remaining notes are on the crystal's structure and ground state.", "r²SCAN puts the magnetic metals Cr, Fe and Co too low in energy beside many of their compounds, so one that has been made can seem unstable, most of all where that element is among its competing phases.", "r²SCAN can give a metal moments that are too large, or that the real one lacks, and can choose the wrong order."], "values": {"mean_charges_e": {"La": 1.43, "Co": -0.48, "Zn": -0.09}, "charges_of_unlike_sites_e": {"Zn1": -0.05, "Zn2": -0.11}, "mean_basin_volumes_Å3": {"La": 22.3, "Co": 15.3, "Zn": 16.0}}, "structure": {"cell": {"a": 3.872, "b": 7.279, "c": 9.419}, "sites": [["La", "2a", 0, 0, 0], ["Co", "4j", 0.5, 0, 0.246], ["Zn", "2d", 0.5, 0, 0.5], ["Zn", "8l", 0, 0.1821, 0.3413]], "relaxed_in": "r²SCAN", "starting_structure": "a calculated one from the Alexandria database"}, "ground_state": {"method": "r²SCAN", "program": "our DFT code", "energy_above_hull_meV_per_atom": 158, "magnetic_order": "antiferromagnetic"}, "run_times": {"this_property": ["Our DFT code, r²SCAN single point with Bader charges (8 atoms, 800 k-points, spin-polarised): 95 s on 16 vCPUs (Intel Xeon)."]}}